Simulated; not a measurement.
{"formula": "Sr4MgSi2N6", "space_group": "Fddd", "property": "Seebeck coefficient against doping and temperature", "of": {"carriers": "electrons"}, "method": {"name": "Boltzmann equation at a constant relaxation time, on HSE06's bands with spin–orbit coupling, as our own script fitted them to its levels and r²SCAN's", "program": "The DFT code and BoltzTraP2 26.3.1", "known_error": "In our only tests with gaps over 1 eV in r²SCAN, on three oxides and TiCoSb, whose gaps reach 2.2 eV, it fell short of all 14 measured coefficients, typically by a third. Our checks add no k-points between the lines that a note describes, so a value can occasionally be off by several times what they show, above all where many bands cross near an edge, as in a supercell."}, "notes": ["Each mass is that of one parabolic band with as many electrons and the same conductivity or Seebeck coefficient.", "The values without an axis are for grains of all orientations side by side.", "While one sign of carrier conducts, the coefficient depends on how the relaxation time changes with energy, and not on its length. The second set of values has scattering in proportion to the density of states, which in doped crystals missed measurements by more, nearly always falling short, and sometimes had the wrong sign.", "Doping only moves the Fermi level in the static crystal's bands, which is crude at 10²¹ per cm³. Phonon drag and polarons are left out, and whether the crystal can be so doped or so heated isn't calculated.", "The remaining notes are on the crystal's structure and ground state.", "The gap in r²SCAN is typically 20 to 30% too narrow, by our tests."], "structure": {"origin_choice": 2, "cell": {"a": 7.737, "b": 10.449, "c": 19.828}, "sites": [["Sr", "16g", 0.125, 0.125, 0.2912], ["Sr", "16g", 0.125, 0.125, 0.4741], ["Mg", "8a", 0.125, 0.125, 0.125], ["Si", "16e", 0.4675, 0.125, 0.125], ["N", "16f", 0.125, 0.4979, 0.125], ["N", "32h", 0.0871, 0.3707, 0.4456]], "relaxed_in": "r²SCAN", "starting_structure": "a guess, made by putting other elements into another crystal's structure, and relaxing or resizing it with learned potentials"}, "values": {"net_doping_per_cm3": [1e+18, 1e+19, 1e+20, 1e+21], "seebeck_coefficient_microvolt_per_K": {"300 K": [-365, -179, -53, -38], "600 K": [-458, -264, -105, -58], "900 K": [-524, -329, -159, -77]}, "seebeck_coefficient_with_scattering_by_density_of_states_microvolt_per_K": {"300 K": [-319, -137, -28, 45], "600 K": [-405, -212, -55, 76], "900 K": [-458, -262, -85, 58]}, "seebeck_coefficient_by_axis_microvolt_per_K": {"a": {"300 K": [-365, -179, -54, -40], "600 K": [-459, -266, -108, -62], "900 K": [-527, -332, -165, -80]}, "b": {"300 K": [-365, -179, -53, -28], "600 K": [-457, -263, -101, -43], "900 K": [-518, -322, -149, -61]}, "c": {"300 K": [-365, -178, -53, -44], "600 K": [-458, -264, -106, -65], "900 K": [-526, -331, -164, -85]}}, "conductivity_over_relaxation_time_1e18_per_ohm_m_s": {"300 K": [0.074, 0.73, 6.5, 33], "600 K": [0.069, 0.68, 6.1, 29], "900 K": [0.061, 0.6, 5.2, 25]}, "conductivity_over_relaxation_time_by_axis_1e18_per_ohm_m_s": {"a": {"300 K": [0.083, 0.82, 7.4, 42], "600 K": [0.078, 0.77, 7.0, 36], "900 K": [0.069, 0.69, 6.1, 31]}, "b": {"300 K": [0.074, 0.72, 6.5, 25], "600 K": [0.069, 0.68, 6.0, 22], "900 K": [0.06, 0.59, 5.0, 20]}, "c": {"300 K": [0.065, 0.64, 5.7, 31], "600 K": [0.061, 0.6, 5.4, 27], "900 K": [0.054, 0.53, 4.6, 24]}}, "fermi_level_above_the_conduction_band_bottom_eV": {"300 K": [-0.04, 0.03, 0.19, 0.5], "600 K": [-0.15, -0.02, 0.18, 0.47], "900 K": [-0.28, -0.09, 0.13, 0.44]}, "conductivity_mass_in_electron_masses": {"300 K": [0.38, 0.39, 0.43, 0.86], "600 K": [0.41, 0.41, 0.46, 0.98], "900 K": [0.46, 0.47, 0.54, 1.1]}, "seebeck_mass_in_electron_masses": {"300 K": [0.37, 0.37, 0.39, 1.3], "600 K": [0.38, 0.38, 0.41, 0.98], "900 K": [0.42, 0.43, 0.48, 0.88]}, "highest_power_factor_over_relaxation_time_1e10_W_per_m_K2_s": {"300 K": 5.2, "600 K": 10, "900 K": 16}, "doping_at_that_power_factor_per_cm3": {"300 K": 8e+20, "600 K": 7e+20, "900 K": 6e+20}, "seebeck_coefficient_at_that_power_factor_microvolt_per_K": {"300 K": -43, "600 K": -66, "900 K": -93}, "with_a_coefficient_of_at_least_100_microvolt_per_K": {"highest_power_factor_over_relaxation_time_1e10_W_per_m_K2_s": {"300 K": 2.5, "600 K": 6.9, "900 K": 16}, "doping_at_that_power_factor_per_cm3": {"300 K": 2e+19, "600 K": 6e+19, "900 K": 4e+20}, "seebeck_coefficient_at_that_power_factor_microvolt_per_K": {"300 K": -134, "600 K": -130, "900 K": -100}}, "gap_of_these_bands_eV": 3.07}, "ground_state": {"method": "r²SCAN", "program": "dft", "energy_above_hull_meV_per_atom": 0, "magnetic_order": "none"}, "notes_on_the_results": {"notes": ["The bands are r²SCAN's, corrected by a fit to HSE06's own levels at 36 k-points. Near the edges the fit misses a point that is left out of it by about 2 meV, on average.", "The bands have a gap of 3.07 eV, against a gap of 2.49 eV in r²SCAN with spin–orbit coupling.", "Within 0.3 eV of their bottom, the conduction bands have minima at Γ (one valley).", "The sums count the calculated bands' states within 1.2 eV of the band edges, with BoltzTraP2's limit on the Fermi function's argument (fd._FD_XMAX) set to 60. For the second set, our script finds the mean squared velocity at each energy in bins of 0.005 meV, on up to eight randomly shifted k-meshes.", "BoltzTraP2 interpolated the bands from 950 k-points that symmetry leaves distinct, and misses further points near the edges by about 1 meV. The crystal's lattice planes lie up to 9.9 Å apart, so each k-point near a band edge was put on a line of 16 across the zone, at right angles to those planes. As a check, the sums were repeated with lines of half as many, and with a Fourier series that is smoother from one line to the next, each time with other random shifts. That changes the given tables of Seebeck coefficients and conductivities by 2% or less, with a coefficient's size taken as at least 86 μV/K and at most 500.", "The highest power factor is sought among the dopings of 10¹⁷ to 10²¹ per cm³ that give the coefficient the carriers' own sign, and leave the Fermi level within 0.5 eV of the gap. At 300, 600 and 900 K its coefficient is under 100 μV/K in size, so the carriers' own conduction of heat would leave a poor thermoelectric."]}, "run_times": {"this_property": ["r²SCAN+SOC single point with band energies, 8 runs (26 atoms, 32 k-points): from 17 s (bands at 6 k-points) to 94 s (bands at 81 k-points) on 16 vCPUs (AMD EPYC), summing to 6.7 min.", "Gaussian-process model of a hybrid's correction to the bands, 3 runs: 2 s each on 4 vCPUs (Intel Xeon), summing to 6 s.", "HSE06+SOC single point with band energies, 4 runs (26 atoms, 15 k-points, light settings): from 72 s (bands at 6 k-points) to 88 s (bands at 9 k-points) on 32 vCPUs (AMD EPYC), summing to 5.5 min.", "r²SCAN+SOC single point with band energies, 8 runs (26 atoms, 32 k-points): from 70 s to 3.3 min (both of those: bands at 83 k-points) on 16 vCPUs (Intel Xeon), summing to 16 min.", "BoltzTraP2, band interpolation and Boltzmann transport, 3 runs (26 atoms, 18 bands): from 17 s (493 irreducible k-points) to 22 s (950 irreducible k-points) on 4 vCPUs (AMD EPYC), summing to 59 s.", "BoltzTraP2, band interpolation and search for valleys (26 atoms, 18 bands, 293 irreducible k-points): 3 s on 4 vCPUs (AMD EPYC).", "Together these used 9.1 vCPU-hours."]}}